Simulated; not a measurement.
{"formula": "AgInTe2", "space_group": "I-42d", "property": "an insulator's gap by GW with its levels iterated, and r²SCAN's screening held", "method": {"name": "evGW₀, starting from the crystal as relaxed in r²SCAN+rVV10", "program": "VASP 6.6.1; our DFT code", "as_run": ["evGW₀, by VASP on top of our DFT code's G₀W₀, on the structure that r²SCAN+rVV10 relaxed in our DFT code, without spin–orbit coupling or phonons. The levels in G are iterated, while the orbitals and the screening stay r²SCAN's."], "by_quantity": ["band gap, least direct gap: evGW₀"], "in_general": "The quasiparticle levels are put back into the Green's function until they reproduce themselves, while the orbitals and the screening stay r²SCAN's. That suits s and p semiconductors, and fails where r²SCAN's bands are poor. Spin–orbit coupling and phonons are left out. On nine simple solids it missed measured gaps, with phonons' effect removed, by 0.1 eV on average and 0.4 at worst. Those tests extrapolated the basis, where this calculation takes our DFT code's correction for it, and their errors needn't hold where compact d or f levels form a band edge. Our DFT code calculates the first step and VASP the further cycles. Our own scripts extrapolate the first step in k-points, apply our DFT code's correction for the incomplete basis, add the cycles' change, and interpolate onto denser bands."}, "notes": ["evGW₀, by VASP on top of our DFT code's G₀W₀, on the structure that r²SCAN+rVV10 relaxed in our DFT code, without spin–orbit coupling or phonons. The levels in G are iterated, while the orbitals and the screening stay r²SCAN's."], "caution": "Some of these results are doubtful; see the notes after them.", "values": {"band_gap_by_evGW₀_in_eV": 1.2, "least_direct_gap_by_evGW₀_in_eV": 1.2}, "structure": {"cell": {"a": 6.481, "c": 12.74}, "sites": [["Ag", "4a", 0, 0, 0], ["In", "4b", 0, 0, 0.5], ["Te", "8d", 0.2459, 0.25, 0.125]], "relaxed_in": "r²SCAN+rVV10", "starting_structure": "a measured one from the Crystallography Open Database"}, "notes_on_the_results": {"notes": ["Band gap by evGW₀: 1.20 eV, direct, at Γ.", "Between the two edge states r²SCAN gives a gap of 0.59 eV, one step of GW from it gives 1.12 and evGW₀ gives 1.20.", "One step keeps only the share Z of the correction, 0.74 at the top and 0.77 at the bottom.", "Convergence: the first step is our DFT code's, extrapolated in its k-mesh, and with that program's own correction for its incomplete basis, which VASP's cycles lack. What the cycles add to it is VASP's, on 8 k-points with the screening cut off at 100 eV. The numerical error is about ±0.27 eV, its largest part from the first step. That error's share from the basis isn't measured for this crystal, but is taken as 40% of G₀W₀'s correction for it, and at least 0.25 eV, with more for the cycles.", "The compact d levels of Ag converge very slowly with the basis in GW, so where they form a band edge, the gap rests on our DFT code's correction for that basis, and may be off by a few tenths of an eV. Spin–orbit coupling on In and Te can narrow the gap by tenths of an eV or more where their p or d states form a band edge, above all a degenerate one."], "on_the_method": {"caveats": ["The compact d levels of Ag converge very slowly with the basis in GW, so where they form a band edge, the gap rests on our DFT code's correction for that basis, and may be off by a few tenths of an eV.", "The numerical error is about ±0.27 eV, its largest part from the first step. That error's share from the basis isn't measured for this crystal, but is taken as 40% of G₀W₀'s correction for it, and at least 0.25 eV, with more for the cycles."], "uncertainty_of_the_calculation": {"band gap": "0.27 eV"}}}, "run_times": {"this_calculation": ["Our DFT code, G₀W₀@r²SCAN quasiparticle energies with their ground state, 2 runs (8 atoms, 672 bands, 100 eV screening cutoff): 6.4 min (32 k-points) and 15 min (75 k-points) on 16 vCPUs.", "Our DFT code, G₀W₀@r²SCAN quasiparticle energies without the basis correction, with their ground state (8 atoms, 75 k-points, 672 bands, 100 eV screening cutoff): 52 s on 16 vCPUs (Intel Xeon).", "Our DFT code, G₀W₀@r²SCAN quasiparticle energies with the basis correction, with their ground state (8 atoms, 75 k-points, 403 bands, 100 eV screening cutoff): 32 s on 16 vCPUs (Intel Xeon).", "Our DFT code, r²SCAN+rVV10 single point with band energies (8 atoms, 5×5×5 k-mesh, bands at 15 k-points): 23 s on 4 vCPUs (AMD EPYC)."]}}